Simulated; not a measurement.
{"guest": "Ni", "face": "Ti₅Si₃(0001)", "about": "Ni in place of Si, from the face inwards. That bears on whether it gathers at the face of a growing film of Ti5Si3, or is buried in it. The face was cut from the crystal with a = 7.44, c = 5.10 Å, with Si and Ti outermost. In r²SCAN+rVV10 a thinner clean slab has a lower magnetic state, which isn't used.", "method": "Plane-wave PAW DFT in VASP 6.6.1, with its usual datasets at 450 eV. rev-vdW-DF2 made the structures, from the proposals of the learned potential PET-MAD. RPBE, BEEF-vdW and r²SCAN+rVV10 are single points on those, with all lengths scaled to each one's own lattice. The face is an ideal one, in a small cell with no other defect, and energies are electronic unless they say otherwise. The slab is Ti28Si18, 12.8 Å thick with its lowest 16 atoms held, in a cell of 0.48 nm² by 26.3 Å. Its k-mesh is 3×3 for structures and 5×5 for energies, which are extrapolated from a Gaussian smearing of 0.2 eV, and have a dipole correction. The slab's runs have no spin, and each state was tested for a magnet from one start in rev-vdW-DF2. Against rev-vdW-DF2's, lengths are +1.1% in RPBE, +0.2% in BEEF-vdW, +0.0% in r²SCAN+rVV10. The guest is counted from ferromagnetic solid Ni, and the atom that it replaces from solid Si, which needn't be in equilibrium with this compound.", "search": "One Si atom was replaced in each of 3 of its planes. At each site, PET-MAD relaxed 32 starts up to 1.5 Å off the site, and DFT the lowest one or two that stayed within 2.4 Å of it and left the other atoms on theirs. Any structure in which whole planes of the film had slid was set aside, even if lower, since these values are for the unfaulted film. The guest may be lower between the atoms, on top of the face, or where a neighbour has filled the site, none of which is sought here, and nor is any barrier.", "known_errors": ["Our check against measurements, mostly quoted ones, had only lone atoms in pure metals, with no halogen and only two on a lattice site. It added the interstitials' zero-point energies. For the deepest H's energy against the enthalpy of solution in the bulk, in 14 cases (H), rev-vdW-DF2 was off by a mean 0.11 eV (24% of their mean size), and by 21% in the changes between them, which met our mark. The first figure is 42% in RPBE, 52% in BEEF-vdW and 23% in r²SCAN+rVV10. For the face's state against the deepest, beside the enthalpy of segregation, in 15 cases (C, S, Si and H), rev-vdW-DF2 was off by a mean 0.29 eV (23% of their mean size), and by 56% in the changes between them, which missed our mark. The first figure is 25% in RPBE, 25% in BEEF-vdW and 30% in r²SCAN+rVV10. Those on a lattice site were off by 0.70 eV (50%) and 0.75 eV (79%), against measurements that we had marked beforehand as weak.", "In random samples, the differences between a case's states and tops moved by a mean 0.01 eV (1% of their mean size) and at most 0.10 eV, in 174 cases, with two more k-points each way in rev-vdW-DF2. Lone atoms' formation energies then moved by a mean 0.01 eV (1% of their mean size) and at most 0.14 eV, in 171 cases. The Bader charges' grid wasn't tested.", "Our DFT code, a second code with its own datasets, differed on the energies between states and tops by a mean 0.02 eV (1% of their mean size) and at most 0.14 eV, in 122 cases, and in r²SCAN+rVV10 by a mean 0.02 eV (1% of their mean size) and at most 0.15 eV, in 122 cases. It didn't repeat the formation energies.", "On lattice sites, a larger slab moved those differences in rev-vdW-DF2 by a mean 0.11 eV (13% of their mean size) and at most 0.53 eV, in 18 cases, and the formation energies by a mean 0.09 eV (5% of their mean size) and at most 0.59 eV, in 20 cases.", "Between the atoms, a larger slab moved those differences in rev-vdW-DF2 by a mean 0.08 eV (4% of their mean size) and at most 0.37 eV, in 9 cases, and the formation energies by a mean 0.05 eV (4% of their mean size) and at most 0.20 eV, in 9 cases.", "With three times the starts, on the same potential, 1 of 119 states and 1 of 15 tops were new or over 0.05 eV lower."], "sites": [{"site_under_the_outermost_atoms_Å": 0.0, "the_guest_lies": "in the site", "formation_energy_eV": {"rev-vdW-DF2": 1.41, "RPBE": 1.42, "BEEF-vdW": 1.38, "r²SCAN+rVV10": 1.73, "range": "0.35 eV, 24% of their mean size", "signs": "agree"}, "energy_over_that_at_5.1_Å_eV": {"rev-vdW-DF2": -0.19, "RPBE": -0.13, "BEEF-vdW": -0.24, "r²SCAN+rVV10": -0.04, "range": "0.20 eV, 133% of their mean size", "signs": "agree"}, "in_rev-vdW-DF2": {"move_off_the_site_Å": 0.27, "height_over_the_clean_face's_outermost_atoms_Å": -0.27, "nearest_neighbours_Å": {"Ti": [2.38, 2.38, 2.51, 2.51, 2.55], "Si": [2.83]}, "bader_charge_e": -1.21, "largest_move_of_a_film_atom_Å": 0.25, "it_and_its_neighbours_Å": "Ni 0.00 0.00 -0.27; Ti -1.34 -1.77 -1.14; Ti 2.20 0.28 -1.14; Ti -2.32 0.94 -0.18; Ti 0.35 2.48 -0.18; Ti -0.52 0.90 -2.60; Si 0.83 -1.43 -2.57"}}, {"site_under_the_outermost_atoms_Å": 2.6, "the_guest_lies": "in the site", "formation_energy_eV": {"rev-vdW-DF2": 1.29, "RPBE": 1.26, "BEEF-vdW": 1.33, "r²SCAN+rVV10": 1.44, "range": "0.18 eV, 14% of their mean size", "signs": "agree"}, "energy_over_that_at_5.1_Å_eV": {"rev-vdW-DF2": -0.3, "RPBE": -0.29, "BEEF-vdW": -0.3, "r²SCAN+rVV10": -0.33, "range": "0.04 eV, 13% of their mean size", "signs": "agree"}, "in_rev-vdW-DF2": {"move_off_the_site_Å": 0.1, "height_over_the_clean_face's_outermost_atoms_Å": -2.57, "nearest_neighbours_Å": {"Ti": [2.4, 2.52, 2.52, 2.64, 2.64, 2.66, 2.78, 2.78, 2.81], "Si": [2.82, 2.92]}, "bader_charge_e": -1.43, "largest_move_of_a_film_atom_Å": 0.25, "it_and_its_neighbours_Å": "Ni 0.00 0.00 -2.57; Ti -1.05 0.00 -0.42; Ti 0.65 -2.08 -3.82; Ti 0.65 2.08 -3.82; Ti -2.11 1.58 -2.60; Ti -2.11 -1.58 -2.60; Ti 2.66 0.00 -2.67; Ti 0.74 2.25 -1.12; Ti 0.74 -2.25 -1.12; Ti -1.19 0.00 -5.12; Si 1.54 0.00 -0.21; Si 1.47 0.00 -5.10"}}, {"site_under_the_outermost_atoms_Å": 5.1, "the_guest_lies": "in the site", "formation_energy_eV": {"rev-vdW-DF2": 1.59, "RPBE": 1.55, "BEEF-vdW": 1.62, "r²SCAN+rVV10": 1.76, "range": "0.21 eV, 13% of their mean size", "signs": "agree"}, "in_rev-vdW-DF2": {"move_off_the_site_Å": 0.04, "height_over_the_clean_face's_outermost_atoms_Å": -5.1, "nearest_neighbours_Å": {"Ti": [2.56, 2.56, 2.57, 2.57, 2.61, 2.61, 2.7, 2.73, 2.76], "Si": [2.88, 2.99]}, "bader_charge_e": -1.48, "largest_move_of_a_film_atom_Å": 0.08, "it_and_its_neighbours_Å": "Ni 0.00 0.00 -5.10; Ti -1.46 -1.71 -3.88; Ti 2.21 0.41 -3.88; Ti 0.34 2.54 -5.14; Ti -2.37 0.98 -5.14; Ti 2.22 0.40 -6.42; Ti -1.46 -1.72 -6.42; Ti 1.35 -2.34 -5.14; Ti -0.56 0.98 -2.62; Ti -0.54 0.94 -7.64; Si 0.77 -1.33 -2.66; Si 0.79 -1.36 -7.65"}}], "run_times": ["rev-vdW-DF2 single points on a crystal at several volumes in VASP, 3 runs (1 to 16 atoms): 356 to 1,258 s each on 16 vCPUs (AMD EPYC, Intel Xeon).", "RPBE single points on a crystal at several volumes in VASP, 3 runs (1 to 16 atoms): 23 to 595 s each on 16 vCPUs (AMD EPYC).", "BEEF-vdW single points on a crystal at several volumes in VASP, 3 runs (1 to 16 atoms): 380 to 1,285 s each on 16 vCPUs (AMD EPYC, Intel Xeon).", "r²SCAN+rVV10 single points on a crystal at several volumes in VASP, 3 runs (1 to 16 atoms): 106 to 1,272 s each on 16 vCPUs (AMD EPYC, Intel Xeon).", "a search with the learned potential PET-MAD, 4 runs (46 atoms): 36 to 41 s each on 16 vCPUs (AMD EPYC, Intel Xeon).", "rev-vdW-DF2 relaxation of a slab in VASP, with the learned potential PET-MAD choosing the steps, 5 runs (46 atoms): 838 to 2,289 s each on 16 vCPUs (AMD EPYC, Intel Xeon).", "rev-vdW-DF2 single point on a slab in VASP, with Bader's charges by critic2, 4 runs (46 atoms): 1,152 to 3,409 s each on 16 vCPUs (AMD EPYC, Intel Xeon).", "RPBE, BEEF-vdW and r²SCAN+rVV10 single points on a slab in VASP, 4 runs (46 atoms): 3,816 to 18,801 s each on 16 vCPUs (AMD EPYC, Intel Xeon).", "rev-vdW-DF2 test for spin in VASP, 4 runs (46 atoms): 6,282 to 9,924 s each on 16 vCPUs (AMD EPYC, Intel Xeon)."]}